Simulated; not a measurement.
{"formula": "Hf3Pt4Si4", "space_group": "Immm", "property": "relaxed structure and formation energy", "method": {"name": "r²SCAN", "program": "our DFT code", "known_error": "On alloys and other crystals with few anions or none in our tests, it missed measured formation enthalpies by 0.05 eV per atom and volumes by 1.5% on average. Its competing phases and elements may have used any of our builds. Put on one zero, their energies agreed within 0.13 meV per atom in nine of ten, but about one magnetic run in fifty ended in another state."}, "notes": ["A learned potential took the relaxation's first steps, and DFT finished it. No distortion of lower symmetry was looked for, except any that an order of spins or orbitals brings, so the crystal may be unstable against one.", "The values with spin–orbit coupling rest on a further run, with no atom moved. All the others leave it out. In our tests on six compounds, our DFT code and VASP differed by 0.01 eV per atom on average in the coupling's effect on the formation energy.", "The hull is built from a list of measured and predicted phases of these elements, in the same method. Most of those were relaxed by a learned potential and then loosely by DFT, which in a few left the potential's cell as it was.", "In our tests the cohesive energies of 22 transition metals missed by 0.4 eV per atom on average, and a compound carries its elements' errors in proportion.", "The states at the Fermi level are averaged over about 0.1 eV.", "A label such as Hf1 counts that element's sites, in the structure's order.", "The formation energy is relative to hcp Hf, fcc Pt and diamond Si.", "Our list of phases has no other structure of this formula, so none was compared."], "values": {"formation_energy_eV_per_atom": -1.006, "energy_above_hull_meV_per_atom": 71, "cohesive_energy_eV_per_atom": 6.5, "band_gap_eV": 0.0, "states_at_fermi_level_per_eV_per_atom": 0.17, "unenhanced_sommerfeld_coefficient_mJ_per_K2_per_mol_of_atoms": 0.4, "density_g_per_cm3": 13.47, "volume_Å3_per_atom": 16.0, "magnetic_order": "none", "formation_energy_with_spin_orbit_eV_per_atom": -0.991, "band_gap_with_spin_orbit_eV": 0.0, "states_at_fermi_level_with_spin_orbit_per_eV_per_atom": 0.16, "dimensions_of_bonding": 3, "is_polar": false, "nearest_neighbours_Å": {"Pt–Si": 2.35, "Hf–Si": 2.77}, "neighbours": {"Hf1": "6 Si (2 at 2.77 and 4 at 2.93 Å), 8 Pt at 3.31 Å and 4 Hf at 3.73 Å", "Hf2": "6 Si (4 at 2.83 and 2 at 2.95 Å), 6 Pt (4 at 2.90 and 2 at 3.04 Å) and 3 Hf (1 at 3.11 and 2 at 3.73 Å) [2 more Si at 3.60 Å]", "Pt": "4 Si (1 at 2.35, 1 at 2.48 and 2 at 2.50 Å), 3 Pt (1 at 2.80 and 2 at 2.90 Å) and 5 Hf (2 at 2.90, 1 at 3.04 and 2 at 3.31 Å)", "Si1": "2 Pt at 2.35 Å, 1 Si at 2.50 Å and 6 Hf (4 at 2.83 and 2 at 2.93 Å)", "Si2": "6 Pt (2 at 2.48 and 4 at 2.50 Å) and 3 Hf (1 at 2.77 and 2 at 2.95 Å)"}, "lowest_mixture_of_other_formulas": [{"formula": "HfPtSi", "space_group": "Pnma", "share_of_atoms": 0.818, "formation_energy_eV_per_atom": -1.163, "structure_is_from": "the Materials Project"}, {"formula": "PtSi", "space_group": "Pnma", "share_of_atoms": 0.182, "formation_energy_eV_per_atom": -0.69, "structure_is_from": "the Materials Project"}], "energy_above_that_mixture_meV_per_atom": 71}, "structure": {"cell": {"a": 4.002, "b": 6.771, "c": 12.988}, "sites": [["Hf", "2a", 0, 0, 0], ["Hf", "4j", 0.5, 0, 0.3804], ["Pt", "8l", 0, 0.2932, 0.3278], ["Si", "4h", 0, 0.1849, 0.5], ["Si", "4i", 0, 0, 0.2134]], "relaxed_in": "r²SCAN", "before_relaxation": {"source": "a calculated one from the Alexandria database", "space_group": "Immm", "cell": {"a": 4.024, "b": 6.791, "c": 13.077}, "sites": [["Hf", "2a", 0, 0, 0], ["Hf", "4j", 0.5, 0, 0.3812], ["Pt", "8l", 0, 0.2934, 0.3283], ["Si", "4h", 0, 0.1846, 0.5], ["Si", "4i", 0, 0, 0.2139]]}}, "notes_on_the_results": {"notes": ["No lower state came from starting with parallel spins.", "It has no gap, as the valence and conduction bands overlap, by at least 0.27 eV.", "With spin–orbit coupling it has no gap, as the valence and conduction bands overlap by at least 0.21 eV. Without it there is none, as they overlap by at least 0.27 eV. The two overlaps come from different k-points, so a change in them needn't all be the coupling's."]}, "run_times": {"relaxation_and_ground_state": ["The learned potential PET-MAD, first guess at the structure, which DFT may not use (11 atoms): 17 s on 4 vCPUs (AMD EPYC).", "Our DFT code, r²SCAN single point, 5 runs (11 atoms): from 13 s (192 k-points, light settings) to 31 s (480 k-points) on 4 vCPUs (AMD EPYC), summing to 1.7 min.", "Our DFT code, r²SCAN relaxation (11 atoms, 243 k-points, 6 steps): 11 s on 16 vCPUs (AMD EPYC).", "Our DFT code, r²SCAN single point with band energies, 2 runs (11 atoms, 240 k-points): 11 s (bands at 210 k-points) and 22 s (bands at 767 k-points) on 16 vCPUs (AMD EPYC).", "Our DFT code, r²SCAN single point with band energies, 2 runs (11 atoms, 240 k-points): 12 s (bands at 10 k-points) and 23 s (bands at 43 k-points) on 4 vCPUs (AMD EPYC).", "Our DFT code, r²SCAN single point with density of states (11 atoms, 135 k-points, 1,080-point k-mesh for the density of states): 11 s on 16 vCPUs (AMD EPYC).", "Our DFT code, r²SCAN+SOC single point with density of states (11 atoms, 135 k-points, 1,080-point k-mesh for the density of states): 34 s on 16 vCPUs (AMD EPYC).", "Our DFT code, r²SCAN+SOC single point with band energies (11 atoms, 135 k-points, bands at 13 k-points): 13 s on 16 vCPUs (AMD EPYC).", "Together these used 38 vCPU-minutes."]}}